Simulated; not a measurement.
{"material": "amorphous Ge₃₇Sb₂₂Te₄₁", "family": "selector and phase-change alloys", "design": {"base": "Te", "second": "Ge", "second_percent": 37, "third": "Sb", "third_percent": 22, "fourth": null, "fourth_percent": 0}, "nominal_atomic_percent": {"Ge": 37.0, "Sb": 22.0, "Te": 41.0}, "method": "One cell of this glass, which learned potentials quenched from the melt and DFT then relaxed. One cell's values scatter about the glass's. The melts were cooled under a load, which was chosen to bring six trial glasses near their measured densities. So fast a quench leaves more disorder than a real glass has, and the composition may really crystallise or unmix. VASP then calculated the cells in r²SCAN+rVV10 at one k-point, without spin. A cell counts as relaxed if no force is over 0.15 eV/Å. A learned potential proposes how the ions follow a strain or a field, and directions in which it slides are pinned. That can leave one cell's modulus a fifth too high. The moduli are Voigt's averages, an upper bound. Neighbours are counted within 0.4 Å of the sum of their covalent radii but not across four-membered rings, and their means are over the atoms. The mean bond length averages each kind of bond's median. The formation energy is from the elements' crystals and molecules, whose runs had their own cutoff and k-meshes, with no correction. The electrons' responses are plain r²SCAN's. The spectrum is of independent electrons on a finer mesh, with the empty bands raised by HSE06's shift. Tauc's line is fitted where α is 100,000 to 400,000 per cm. The index is at 1550 nm, from that spectrum alone. The index leaves out the defects' absorption, below the Tauc gap or under 0.25 eV in r²SCAN. A nearly gapless cell's index can be a fifth from the others'.", "check_against_measurements": {"summary": "Against measurements on chalcogenide films and glasses, this method's mean error, and its root-mean-square error in a change, were: density 3% low and 4% (32 cases, and 1 with no value); Young's modulus 14% low and 20% (32 cases); index 7% high and 11% (18 cases); dielectric constant κ 4% high and 24% (8 cases, and 2 with no value); Tauc gap 22% low and 29% (27 cases). Over amorphous materials of all sorts, they were 1% high and 2% for 50 bond lengths, and 1% high and 13% for 53 coordination numbers. Between like materials the Tauc gap did no better than predicting no change. There were too few cases to judge dielectric constant κ. No formation energy or thermal conductivity was compared.", "properties": {"density": {"bar": "met", "least_change_taken_as_resolved": "10%"}, "Young's modulus": {"bar": "missed, with an error in a change of 20%, against a bar of 13% and 44% for predicting no change", "least_change_taken_as_resolved": "22%"}, "refractive index": {"bar": "missed, with an error in a change of 11%, against a bar of 3.5% and 22% for predicting no change", "least_change_taken_as_resolved": "13%"}, "mean bond length": {"bar": "missed, with an error in a change of 2.7% among films, against a bar of 2% and 22% for predicting no change", "least_change_taken_as_resolved": "4%"}, "mean coordination number": {"bar": "missed, with an error in a change of 13% (15% among films), against a bar of 10% and 69% for predicting no change", "least_change_taken_as_resolved": "17%"}}, "failed": {"Tauc gap, between like materials": "an error in a change of 29%, against a bar of 9% and 24% for predicting no change"}}, "atoms_in_the_cell": {"Ge": 37, "Sb": 22, "Te": 41}, "density_g_per_cm3": 5.639, "youngs_modulus_gpa": 29.397, "mean_coordination": 3.0, "mean_bond_length_angstrom": 2.711, "formation_energy_ev_per_atom": 0.076, "refractive_index": 5.22, "tauc_gap_ev": 0.392, "bulk_modulus_gpa": 23.798, "shear_modulus_gpa": 11.358, "hse06_gap_between_levels_at_gamma_ev": 0.556, "failures": ["It gave no response to a field. Its Born charges missed their sum rule by over 0.1 e an atom, as a stalled run's can, and it is left out."], "structure_from_the_learned_potential": {"cubic_cell_side_angstrom": 14.487, "positions_angstrom": {"Ge": [[8.706, 0.145, 5.385], [1.951, 2.632, 12.445], [10.605, 11.086, 7.168], [8.171, 11.182, 7.556], [8.891, 8.187, 1.205], [10.197, 13.622, 3.668], [1.972, 4.091, 1.739], [0.267, 10.076, 14.326], [1.426, 11.947, 5.65], [4.692, 11.786, 13.528], [10.359, 10.315, 0.486], [5.941, 13.316, 12.039], [12.595, 11.352, 14.393], [7.19, 13.221, 6.685], [0.074, 5.728, 12.956], [12.73, 1.537, 4.651], [6.481, 5.162, 12.807], [3.215, 12.998, 0.739], [0.762, 12.414, 11.489], [13.779, 7.779, 14.246], [0.097, 3.133, 10.664], [4.823, 7.645, 14.36], [10.574, 6.779, 0.031], [2.228, 8.129, 8.964], [2.583, 5.688, 9.308], [11.118, 10.067, 4.951], [4.842, 13.928, 9.935], [8.145, 4.132, 5.353], [0.557, 2.222, 4.661], [1.53, 10.182, 12.212], [7.403, 10.259, 9.728], [12.353, 13.636, 4.87], [10.03, 0.17, 1.382], [3.529, 6.96, 3.196], [3.921, 9.588, 12.685], [1.569, 1.973, 7.007], [3.964, 0.796, 3.816]], "Sb": [[11.594, 9.541, 9.061], [6.914, 1.001, 13.285], [2.37, 5.975, 5.499], [4.89, 4.603, 8.442], [5.23, 11.883, 5.413], [7.566, 1.934, 1.977], [8.666, 2.713, 9.96], [8.283, 4.69, 1.394], [1.134, 13.663, 9.133], [8.952, 12.508, 14.145], [10.202, 4.68, 3.647], [10.045, 1.016, 7.537], [10.481, 4.155, 13.957], [12.331, 7.215, 7.541], [12.797, 0.499, 12.713], [0.657, 8.343, 6.74], [4.72, 9.235, 10.085], [6.807, 6.285, 4.533], [6.817, 1.913, 4.74], [6.689, 10.973, 0.591], [12.0, 13.318, 7.484], [14.417, 12.501, 3.517]], "Te": [[5.482, 13.099, 2.869], [8.576, 4.77, 7.845], [9.498, 11.141, 3.122], [3.745, 11.817, 8.916], [2.987, 1.285, 9.93], [12.739, 4.93, 11.261], [12.501, 6.82, 1.802], [12.538, 12.239, 11.805], [11.477, 2.379, 2.474], [0.301, 8.459, 10.725], [13.337, 1.017, 9.768], [5.901, 2.845, 11.371], [5.08, 4.848, 2.842], [10.044, 1.076, 12.335], [3.647, 3.264, 5.977], [0.258, 4.699, 3.825], [7.41, 8.682, 13.469], [0.543, 4.359, 8.307], [12.646, 13.781, 1.023], [4.977, 1.758, 0.79], [6.461, 0.664, 8.276], [2.047, 10.653, 1.618], [3.022, 14.046, 6.126], [2.575, 5.41, 11.965], [8.252, 12.344, 11.197], [13.431, 9.832, 3.786], [11.777, 2.978, 6.565], [10.475, 7.597, 5.455], [2.904, 9.848, 5.349], [5.992, 6.538, 10.516], [1.431, 14.096, 13.334], [11.696, 8.328, 12.669], [2.035, 6.779, 1.095], [5.204, 8.845, 2.344], [5.124, 6.93, 6.801], [0.008, 3.501, 14.435], [9.135, 8.339, 9.82], [1.499, 0.881, 2.602], [7.132, 9.754, 5.656], [9.027, 5.119, 11.74], [14.426, 11.099, 7.68]]}}, "structure_relaxed_by_dft": {"cubic_cell_side_angstrom": 14.614, "positions_angstrom": {"Ge": [[8.823, 0.181, 5.429], [1.971, 2.78, 12.591], [10.711, 11.139, 7.166], [8.291, 11.302, 7.663], [8.887, 8.42, 1.198], [10.318, 13.859, 3.679], [2.015, 4.133, 1.733], [0.156, 10.112, 14.45], [1.462, 12.067, 5.657], [4.599, 11.846, 13.702], [10.352, 10.57, 0.539], [5.898, 13.377, 12.215], [12.643, 11.463, 14.469], [7.308, 13.346, 6.723], [0.052, 5.82, 13.022], [12.918, 1.564, 4.784], [6.31, 4.999, 12.871], [3.097, 13.031, 0.759], [0.855, 12.451, 11.634], [13.796, 7.818, 14.333], [0.088, 3.206, 10.776], [4.92, 7.691, 14.519], [10.584, 6.938, 0.059], [2.195, 8.265, 9.053], [2.646, 5.814, 9.427], [11.176, 10.187, 4.872], [4.876, 13.921, 10.026], [8.348, 4.2, 5.423], [0.651, 2.23, 4.76], [1.496, 10.161, 12.384], [7.451, 10.314, 9.832], [12.475, 13.767, 4.924], [10.285, 0.332, 1.391], [3.598, 6.912, 3.197], [3.898, 9.603, 12.841], [1.645, 2.039, 7.145], [4.078, 0.813, 3.878]], "Sb": [[11.705, 9.441, 8.953], [6.975, 1.004, 13.279], [2.493, 6.018, 5.588], [5.044, 4.798, 8.629], [5.304, 12.004, 5.464], [7.8, 2.059, 2.045], [8.592, 2.468, 9.859], [8.471, 4.86, 1.591], [1.13, 13.707, 9.253], [8.858, 12.717, 14.324], [10.456, 4.752, 3.763], [10.212, 0.917, 7.589], [10.533, 4.299, 14.158], [12.331, 7.235, 7.256], [12.907, 0.427, 12.732], [0.639, 8.469, 6.754], [4.616, 9.323, 10.217], [6.93, 6.33, 4.546], [6.968, 1.998, 4.791], [6.635, 11.081, 0.645], [12.169, 13.347, 7.545], [14.519, 12.646, 3.521]], "Te": [[5.557, 13.267, 2.927], [8.651, 4.718, 8.004], [9.532, 11.375, 3.093], [3.717, 11.871, 8.917], [2.969, 1.1, 10.091], [12.794, 4.92, 11.409], [12.612, 6.796, 1.782], [12.711, 12.273, 11.842], [11.771, 2.428, 2.52], [0.231, 8.517, 10.803], [13.519, 1.048, 9.821], [5.769, 2.746, 11.321], [5.148, 4.805, 2.945], [10.291, 1.215, 12.426], [3.726, 3.409, 6.085], [0.366, 4.737, 3.896], [7.367, 8.831, 13.588], [0.586, 4.453, 8.45], [12.855, 13.849, 0.966], [5.269, 1.823, 0.769], [6.401, 0.66, 8.298], [1.921, 10.683, 1.649], [3.134, 14.175, 6.166], [2.613, 5.535, 12.123], [8.29, 12.431, 11.465], [13.462, 9.99, 3.627], [11.894, 2.996, 6.713], [10.257, 7.753, 5.368], [2.952, 9.95, 5.409], [6.038, 6.649, 10.705], [1.551, 14.195, 13.414], [11.755, 8.279, 12.71], [2.012, 6.828, 1.155], [5.22, 8.86, 2.438], [5.315, 7.036, 6.857], [0.019, 3.579, 14.526], [9.223, 8.399, 9.854], [1.611, 0.919, 2.649], [7.277, 9.929, 5.635], [8.905, 4.971, 11.957], [14.538, 11.117, 7.665]]}}, "run_times": ["melt and quench on a learned NEP in LAMMPS, and an anneal on PET-MAD-S 1.6, 6 runs (100 atoms): 711 to 1,038 s each on 4 vCPUs (AMD EPYC, Intel Xeon).", "r²SCAN+rVV10 relaxation in VASP, 6 runs (100 atoms): 611 to 2,113 s each on 16 vCPUs (AMD EPYC).", "r²SCAN response to a field in VASP, 2 runs (100 atoms): 2,716 to 3,022 s each on 16 vCPUs (AMD EPYC, Intel Xeon).", "r²SCAN+rVV10 force constants in VASP (100 atoms): 469 s on 16 vCPUs (AMD EPYC).", "r²SCAN+rVV10 elastic constants in VASP, 6 runs (100 atoms): 765 to 2,398 s each on 16 vCPUs (AMD EPYC, Intel Xeon).", "HSE06 levels in VASP, 4 runs (100 atoms): 157 to 209 s each on 16 vCPUs (AMD EPYC, Intel Xeon).", "r²SCAN optical spectrum in VASP, 4 runs (100 atoms): 608 to 692 s each on 16 vCPUs (AMD EPYC).", "r²SCAN response to a field in VASP, with no result, 2 runs: 73 to 99 s each on 16 vCPUs (AMD EPYC, Intel Xeon)."]}